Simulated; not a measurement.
{"formula": "BiSb2As", "space_group": "R3m", "property": "electric field gradients and quadrupole couplings", "method": {"name": "r²SCAN+rVV10", "program": "dft", "known_error": "In our tests on 74 crystals, 83 quadrupole couplings of various elements lay typically 10% from the measured ones, and within 25% four times in five, though small ones can be far off."}, "notes": ["The gradients are for atoms at rest. Vzz is the tensor's principal value of largest size. A coupling is the size of eQVzz/h, for the isotope's tabulated quadrupole moment Q (Stone, IAEA, INDC(NDS)-0833, 2021, and for Bi arXiv:2503.19488). A site's number counts its element's sites in the structure's order. The gradients are calculated with harder PAW data than usual, which can change the gradients at elements other than Bi by about a tenth.", "Spin–orbit coupling is left out, which can move the gradients at and beside Bi and Sb. In our tests it moved some heavy elements' by next to nothing, and Bi's in Bi₂Se₃ by over half."], "values": {"sites": {"Bi": {"Vzz_1e21_V_per_m2": -3.7, "asymmetry": 0.0, "Vzz_axis": "along c", "isotope": "209Bi", "quadrupole_coupling_size_MHz": 37.7, "highest_NQR_line_MHz": 6.29}, "Sb1": {"Vzz_1e21_V_per_m2": -15.6, "asymmetry": 0.0, "isotope": "121Sb", "quadrupole_coupling_size_MHz": 205, "highest_NQR_line_MHz": 61.6}, "Sb2": {"Vzz_1e21_V_per_m2": -3.38, "asymmetry": 0.0, "isotope": "121Sb", "quadrupole_coupling_size_MHz": 44.4, "highest_NQR_line_MHz": 13.3}, "As": {"Vzz_1e21_V_per_m2": -4.99, "asymmetry": 0.0, "isotope": "75As", "quadrupole_coupling_size_MHz": 37.5, "highest_NQR_line_MHz": 18.8}}}, "structure": {"cell": {"a": 4.134, "c": 24.979}, "sites": [["Bi", "3a", 0, 0, 0], ["Sb", "3a", 0, 0, 0.2111], ["Sb", "3a", 0, 0, 0.4015], ["As", "3a", 0, 0, 0.8227]], "relaxed_in": "r²SCAN+rVV10", "starting_structure": "a calculated one from the Alexandria database"}, "ground_state": {"method": "r²SCAN+rVV10", "program": "dft", "energy_above_hull_meV_per_atom": 76, "magnetic_order": "none"}, "notes_on_the_results": {"notes": ["By Löwdin's projections, Bi's p orbital along the axis of Vzz holds 1.07 electrons, and the two across it 1.00 each on average. These counts move charge from anions to cations, so they compare only between sites with like neighbours, and to about 0.03 electron. In our tests an imbalance of under 0.2 electron followed the gradient poorly.", "At Sb1, Sb2 and As, a coarser mesh of k-points may change the gradient by up to a quarter, or by 0.04 × 10²¹ V/m² where it is small."]}, "run_times": {"this_property": ["r²SCAN+rVV10 single point with electric field gradients, 2 runs (4 atoms, 800 eV cutoff): 36 s (3,200 k-points) and 71 s (10,584 k-points) on 16 vCPUs (AMD EPYC).", "r²SCAN+rVV10 single point (4 atoms, 2,048 k-points): 45 s on 4 vCPUs (AMD EPYC).", "Together these used 32 vCPU-minutes."]}}